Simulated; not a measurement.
{"formula": "LaSiP3", "space_group": "P2_1/c", "property": "point defect", "of": {"defect": "Se on P's site", "site": ["P", "4e", 0.3213, 0.7099, 0.7429]}, "method": {"name": "DD-RSH-CAM supercell at one k-point, with the atoms held where r²SCAN left them after a search in PBEsol, and corrected for its size", "program": "VASP 6.6.1, with our DFT code for the band gap and the permittivities, and pydefect 0.10.1 for the correction", "known_error": "Seventeen donors' levels were 0.19 eV from measured ones on average, but the six deeper than 0.1 eV were 0.4 off and the worst 1.7."}, "notes": ["Charges from +1 to −1 were calculated, in a supercell of 80 atoms whose images lie 11.4 Å apart. There, at one mean-value k-point, away from Γ, VASP relaxed twelve defect structures with PBEsol, and then, with r²SCAN, the best at each charge that the defect held. A relaxation stops, often at its first step in the second functional, once it is predicted to gain under 4 meV more in the first or 8 meV in the second, and that gain is counted. One that runs out of steps may have up to 50 meV left. The size correction (after Kumagai and Oba) uses a static permittivity of 17.0 to 19.3 by axis. Of three sites it is on the one that is lowest at a charge of +1, by 0.86 and 1.30 eV in PBEsol. Its other charges were started only there, and on another site its levels may differ.", "Only the nearest neighbours are listed, so longer bonds may be left out.", "A shallow level's depth isn't the hybrid's own, since the model takes its mass and permittivity from the study in r²SCAN."], "structure": {"cell": {"a": 4.359, "b": 12.88, "c": 7.904, "beta": 93.62}, "sites": [["La", "4e", 0.1724, 0.1876, 0.0402], ["Si", "4e", 0.4724, 0.5542, 0.82], ["P", "4e", 0.1601, 0.058, 0.4555], ["P", "4e", 0.3213, 0.7099, 0.7429], ["P", "4e", 0.3321, 0.526, 0.3986]], "relaxed_in": "r²SCAN", "starting_structure": "a calculated one from the Open Quantum Materials Database"}, "values": {"host_band_gap_eV": 1.21, "stable_charges": [1, 0], "further_charges_may_be_stable": true, "transition_levels": [{"charges": "+1/0", "above_valence_band_eV": 1.19, "below_conduction_band_eV": 0.02, "kind": "shallow donor"}]}, "ground_state": {"method": "r²SCAN", "program": "our DFT code", "energy_above_hull_meV_per_atom": 5, "magnetic_order": "none"}, "notes_on_the_results": {"notes": ["VASP then ran DD-RSH-CAM on three of the defect's structures and on the perfect cell, with the atoms held. Those are the states that were stable in r²SCAN or might become so, and the hybrid hasn't tested any other charge. The valence-band top is the perfect cell's highest level, moved by r²SCAN's step from its k-point to the true top, and the gap of 1.2 eV is DD-RSH-CAM's by our DFT code. DD-RSH-CAM's share of exact exchange falls from 100% at short range to 9% at long range, which is the inverse of the crystal's electronic permittivity, and is half way between at 0.4 Å.", "As the Fermi level rises through the gap, the defect's charge goes from +1 to 0. (+1/0) is shallow: no deeper state of its electron was found, and a hydrogen-like model with a calculated band mass of 0.5 free-electron masses binds it by roughly 0.021 eV. No negative state was found to be stable in the gap (though the crossing (+1/−1) lies only 0.21 eV inside the conduction band).", "Counting from the valence-band top, the study from r²SCAN's energies, in HSE06's gap of 1.3 eV, has (+1/0) shallow, about 0.021 eV from the conduction-band bottom by a hydrogen-like model.", "At a charge of +1, it has 1 Si at 2.30 Å, where P had 1 Si at 2.19 Å.", "In DD-RSH-CAM some of the charge is in a band at a charge of 0, so that state is left out.", "Much of the conduction-band bottom lies on La, whose 4f levels r²SCAN misplaces, so the defect's levels are less sure than usual. At a charge of −1 the extra electrons spread widely from each of the search's usual starting structures that settled in PBEsol, whose conduction band lies too low. So three distorted starting structures were relaxed again at a k-point where that band lies 0.25 eV higher. The lowest structure that kept those electrons localised gave no such state back at the usual k-point, with its atoms held. A DX centre isn't ruled out.", "These further numbers aren't settled. A state at a charge of 0 isn't counted, since some of the charge is in a band. If it is counted, then by DD-RSH-CAM's own states, at +1, 0 and −1, (+1/0) lies 0.03 eV inside the conduction band. The energy of so spread an electron depends on the cell. At its one k-point, the perfect crystal's lowest empty level lies 0.31 eV above the conduction-band bottom, and the electron gains up to 0.14 eV by exchange with itself.", "The remaining notes are on the crystal's structure and ground state.", "The crystal lies 5 meV per atom above another structure of this formula, one from the Materials Project in space group Pna2_1.", "At its size, the gap in r²SCAN is typically 20 to 40% too narrow, by our tests, and can be under half the real one."]}, "run_times": {"this_property": ["Our DFT code, r²SCAN DFPT permittivity and Born charges with their ground state (20 atoms, 56 k-points, further k-points of its own for the field's response): 1.9 min on 16 vCPUs (AMD EPYC).", "Our DFT code, RPA@r²SCAN dielectric matrix at one q-point with its ground state (20 atoms, 2 k-points, 1,847 empty bands, 150 eV screening cutoff): 62 s on 16 vCPUs (AMD EPYC).", "Our DFT code, DD-RSH-CAM single point (20 atoms, 54 k-points): 2.7 min on 32 vCPUs (AMD EPYC).", "Our DFT code, DD-RSH-CAM's screened stand-in single point with band energies (20 atoms, 54 k-points, bands at 5 k-points): 5.0 min on 32 vCPUs (AMD EPYC).", "Our DFT code, r²SCAN single point (20 atoms, 24 k-points): 12 s on 4 vCPUs (AMD EPYC).", "Our DFT code, HSE06 single point with band energies (20 atoms, 54 k-points, bands at 5 k-points): 4.9 min on 32 vCPUs (AMD EPYC).", "Our DFT code, r²SCAN single point with band energies (20 atoms, 48 k-points, bands at 4 k-points): 16 s on 4 vCPUs (AMD EPYC).", "Our DFT code, r²SCAN DFPT Γ-point phonons, permittivity and Born charges with their ground state (20 atoms, 56 k-points, further k-points of its own for the field's response): 2.0 min on 16 vCPUs (AMD EPYC).", "pydefect, finite-size charge corrections, 17 runs: 2 to 4 s each on 4 vCPUs, summing to 48 s.", "Its runs, timed or not, include those on the perfect crystal, and the semilocal search for the defect's structures."]}}